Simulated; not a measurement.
{"material": "amorphous SiO₂/largely crystalline HfO₂ with an oxide layer of 75% Lu and 25% Dy", "family": "dipole layers between amorphous silica and largely crystalline hafnia", "design": {"dopant": "Dy", "codopant": "Lu", "share": 75}, "added_cations_1e14_per_cm2": {"Dy": 1.81, "Lu": 5.44}, "method": "Learned potentials made this structure. NEP89 quenched the two films, and PET-MAD relaxed them, and then, with every mass set to 25 u, melted the middle of the stack at 5000 K, held it at 3200 K for 4.5 ps, cooled it to 1400 K in 9 ps and then to 100 K, and relaxed it. r²SCAN in our DFT code at 500 eV (PAW, Γ point, dipole correction) then relaxed it for up to 12 steps, towards 0.12 eV/Å. Atoms tagged 0 stayed where the potentials put them, and those tagged 2 moved as one body. The undoped stacks' and crystalline oxides' values were calculated beforehand in our DFT code, with the same PAW files. A threshold shift is the vacuum step of a blank, which is the same stack with a layer of HfO₂, less this stack's. The learned potential is poor for open 4f shells, so it melted Y in place of Dy, and only the DFT relaxation tells the two apart. There Dy is trivalent, with its 4f electrons held in the core, so their levels are left out of the gap.", "check_against_measurements": "This method missed its check: for six elements, differences between mean shifts were 0.32 V off, where 0.25 was allowed and predicting no change gives 0.44. That supports a large change's direction, and not its size. The other quantities are unchecked. Measured with Dy alone, in other stacks: about −0.25 V from a 1 nm cap, of which an unknown share reached the interface (Van Elshocht et al., Journal of Vacuum Science and Technology B 27, 209, 2009). No measured shift was compared for Lu.", "limits": "There is no silicon channel, gate metal or fixed charge, and the layer was put at the interface by hand. The potentials have no explicit long-range electrostatics. PET-MAD's energies favour large dipoles more than r²SCAN's do, so it probably exaggerates differences between layers. The slab's free faces can set its gap. The melt's height is fixed by an assumed volume for each oxide, which the added thickness mostly repeats.", "note": "This is one small glass. Its step scatters from glass to glass by 0.6 to 1.2 V, depending on the layer, so only the mean of many is a prediction. A state's shares are as our DFT code divides it among the atoms, and another division would give other shares.", "caution": "Some of these results are doubtful; see the notes after them.", "zero_of_the_shifts": "The blank only adds HfO₂ to HfO₂, which should shift nothing, yet its vacuum step lies 0.26 ± 0.05 V from that of the stack with no layer, for an unknown cause. So the zero of these shifts is unsure by about that much, and those from the blank were mostly more negative than the measured ones.", "threshold_shift_of_all_cells_V": {"mean": -0.384, "standard_error": 0.072, "cells": 127, "mean_from_the_stack_with_no_layer": -0.117}, "r2SCAN": {"vacuum_step_hafnia_less_silica_eV": -1.374, "slab_gap_eV": 4.047, "highest_filled_state_shares": {"O": 0.93, "Si": 0.02, "Hf": 0.01, "Lu": 0.03, "Dy": 0.0}, "lowest_empty_state_shares": {"O": 0.4, "Si": 0.0, "Hf": 0.6, "Lu": 0.0, "Dy": 0.0}, "threshold_shift_V": 0.108, "largest_force_left_eV_per_angstrom": 0.12, "dopants": {"Dy": {"effective_coordination_number": 4.88, "oxygen_bond_angstrom": 2.27, "share_of_its_oxygens_on_Si": 0.56, "share_of_its_oxygens_on_Hf": 0.44}, "Lu": {"effective_coordination_number": 4.75, "oxygen_bond_angstrom": 2.176, "share_of_its_oxygens_on_Si": 0.58, "share_of_its_oxygens_on_Hf": 0.42}}, "Si_O_Si_bridges": 40, "oxygens_on_one_Si": 16, "O_O_bonds": 0}, "structure_from_the_learned_potentials": {"cell_angstrom": [10.5, 10.5, 29.0], "elements": "O O Si O O O O O O Si Si O Si Si Si O O O Si O O O Si O O O Si Si O O Si O O O Si O Si O O Si O O O O O Si O Si O Si Si O O Si Si Si O O O O O Si O O O O Si Si O O O O Hf O O Hf Hf O O Hf O O O Hf O O O O O O O O O Hf O O O Hf Hf O O Hf O Hf O O Hf O Hf O Hf O O O Hf O Hf Hf O O O O O Hf Hf O Hf Hf Hf Hf O O O O O O Hf O O O O Hf O O Lu O O O Lu Lu O O O O Lu O Lu O O Dy O Dy Lu O", "tags": "01111011100000101111101111100001011011100010001001100011011011101101010121122121111122211211222211222111122221212111122222112112111111221122222211111111111111111111", "positions_angstrom": [[4.499, 5.243, 8.005], [1.975, 2.811, 9.746], [4.418, 3.471, 12.932], [4.145, 0.777, 15.322], [0.318, 7.018, 9.062], [5.368, 9.921, 7.835], [4.99, 4.985, 12.844], [9.165, 0.392, 10.537], [9.061, 2.238, 19.903], [0.792, 3.009, 8.656], [7.914, 2.068, 6.381], [8.447, 5.785, 8.515], [2.76, 0.124, 5.641], [0.438, 2.083, 5.871], [9.276, 6.828, 9.488], [2.792, 8.955, 5.228], [0.97, 4.739, 11.389], [8.71, 8.381, 9.743], [7.496, 3.828, 15.444], [6.614, 7.125, 12.985], [0.094, 8.892, 11.682], [0.823, 3.657, 5.486], [4.267, 8.172, 10.655], [6.028, 1.374, 9.805], [9.328, 6.251, 11.025], [7.986, 9.223, 12.169], [2.274, 3.931, 10.884], [3.788, 9.513, 8.028], [1.086, 4.467, 7.937], [6.609, 2.054, 5.376], [2.963, 7.455, 6.058], [5.072, 6.877, 9.966], [4.731, 3.863, 5.751], [7.835, 2.847, 10.968], [4.665, 5.354, 9.595], [4.02, 1.155, 5.222], [3.454, 2.179, 15.613], [8.762, 4.38, 16.349], [5.392, 8.939, 11.536], [8.201, 5.135, 7.058], [9.337, 1.757, 5.628], [6.716, 5.608, 6.489], [9.962, 2.382, 12.182], [8.079, 3.522, 7.085], [2.84, 0.066, 7.26], [6.01, 0.874, 8.251], [5.653, 4.119, 10.076], [5.057, 2.26, 5.909], [9.622, 5.495, 6.287], [9.254, 1.979, 10.782], [6.21, 2.72, 10.717], [3.342, 8.028, 7.535], [1.396, 0.926, 5.181], [5.08, 5.308, 6.476], [0.708, 9.143, 13.254], [5.906, 5.931, 13.827], [7.493, 1.018, 7.572], [3.021, 7.596, 11.443], [3.741, 2.72, 17.145], [1.676, 6.366, 6.075], [3.176, 5.112, 10.22], [6.523, 8.729, 12.677], [9.929, 2.796, 9.541], [4.261, 6.503, 5.678], [3.682, 9.33, 9.633], [8.739, 9.817, 16.288], [0.707, 5.04, 6.425], [9.094, 9.325, 11.01], [0.707, 1.94, 7.453], [3.048, 3.247, 12.101], [5.08, 1.998, 7.522], [5.519, 2.516, 12.178], [9.005, 4.717, 22.28], [5.519, 10.279, 20.182], [9.152, 7.454, 19.704], [3.754, 2.131, 23.386], [7.254, 2.132, 23.388], [3.914, 5.083, 18.026], [5.503, 6.08, 23.761], [2.206, 9.026, 18.366], [1.955, 10.29, 20.153], [5.504, 7.481, 20.0], [1.788, 7.51, 19.57], [8.839, 8.936, 18.222], [0.25, 8.854, 22.004], [9.006, 3.275, 23.81], [3.753, 8.853, 22.001], [0.408, 10.036, 18.048], [7.315, 2.464, 18.075], [3.758, 6.132, 21.802], [7.186, 7.786, 18.146], [0.012, 10.472, 13.962], [7.248, 8.852, 22.003], [8.998, 9.966, 22.287], [7.252, 6.133, 21.802], [8.999, 0.832, 23.76], [2.041, 5.04, 20.179], [0.278, 6.18, 19.719], [5.501, 9.97, 22.29], [7.258, 3.603, 21.994], [2.003, 3.273, 23.804], [0.218, 1.062, 19.523], [4.904, 6.589, 14.915], [5.569, 3.783, 18.176], [9.019, 4.937, 20.158], [0.254, 6.134, 21.801], [5.506, 4.72, 22.279], [5.502, 0.835, 23.767], [0.25, 7.376, 23.39], [10.209, 4.402, 14.108], [3.752, 7.378, 23.39], [3.762, 10.304, 18.282], [8.998, 8.521, 23.815], [5.423, 4.933, 20.132], [8.917, 3.722, 18.441], [3.848, 7.653, 18.181], [7.264, 6.433, 19.714], [0.252, 2.13, 23.384], [2.001, 6.078, 23.757], [3.756, 3.602, 21.992], [2.002, 0.831, 23.757], [0.25, 0.883, 21.801], [5.409, 9.167, 16.469], [7.23, 1.157, 19.662], [7.248, 7.377, 23.391], [1.823, 5.112, 16.202], [1.717, 3.463, 17.555], [2.001, 9.965, 22.285], [5.503, 8.958, 18.475], [3.792, 6.234, 19.727], [5.321, 2.274, 19.562], [10.486, 2.369, 17.767], [2.04, 2.254, 19.285], [0.188, 4.912, 18.12], [3.759, 0.883, 21.803], [2.001, 8.52, 23.813], [3.688, 1.131, 19.752], [7.999, 2.345, 14.911], [7.249, 0.883, 21.804], [0.254, 3.603, 21.99], [5.499, 8.524, 23.819], [2.005, 4.717, 22.279], [9.002, 6.08, 23.759], [5.504, 3.277, 23.805], [9.438, 4.539, 12.234], [6.077, 3.791, 16.198], [9.0, 10.224, 19.958], [1.783, 2.279, 15.696], [0.217, 9.235, 15.856], [10.354, 5.827, 15.802], [2.282, 9.325, 13.48], [4.027, 3.175, 14.454], [10.064, 7.597, 17.096], [7.098, 10.344, 18.153], [3.996, 9.285, 14.799], [7.214, 5.007, 18.34], [3.451, 6.437, 16.42], [0.205, 7.838, 14.165], [2.335, 8.517, 16.331], [10.244, 2.184, 14.436], [6.08, 9.599, 13.954], [6.84, 0.2, 15.839], [1.189, 6.856, 10.912], [7.226, 4.956, 14.21]]}, "structure_after_r2SCAN": {"cell_angstrom": [10.5, 10.5, 29.0], "elements": "O O Si O O O O O O Si Si O Si Si Si O O O Si O O O Si O O O Si Si O O Si O O O Si O Si O O Si O O O O O Si O Si O Si Si O O Si Si Si O O O O O Si O O O O Si Si O O O O Hf O O Hf Hf O O Hf O O O Hf O O O O O O O O O Hf O O O Hf Hf O O Hf O Hf O O Hf O Hf O Hf O O O Hf O Hf Hf O O O O O Hf Hf O Hf Hf Hf Hf O O O O O O Hf O O O O Hf O O Lu O O O Lu Lu O O O O Lu O Lu O O Dy O Dy Lu O", "tags": "01111011100000101111101111100001011011100010001001100011011011101101010121122121111122211211222211222111122221212111122222112112111111221122222211111111111111111111", "positions_angstrom": [[4.499, 5.243, 8.005], [1.933, 2.776, 9.762], [4.365, 3.409, 12.873], [4.245, 0.714, 15.11], [0.369, 6.938, 9.239], [5.368, 9.921, 7.835], [4.993, 4.9, 12.711], [8.924, 0.44, 10.307], [9.006, 1.852, 19.673], [0.792, 3.009, 8.656], [7.914, 2.068, 6.381], [8.447, 5.785, 8.515], [2.76, 0.124, 5.641], [0.438, 2.083, 5.871], [9.296, 6.805, 9.504], [2.792, 8.955, 5.228], [0.92, 4.733, 11.38], [8.736, 8.375, 9.583], [7.465, 3.491, 15.168], [6.723, 6.986, 12.849], [0.191, 9.253, 11.304], [0.823, 3.657, 5.486], [4.263, 8.12, 10.629], [6.009, 1.341, 9.804], [9.208, 6.277, 11.056], [8.094, 9.113, 12.031], [2.22, 3.924, 10.878], [3.788, 9.513, 8.028], [1.086, 4.467, 7.937], [6.609, 2.054, 5.376], [2.963, 7.455, 6.058], [5.048, 6.824, 9.956], [4.731, 3.863, 5.751], [7.792, 2.876, 10.934], [4.637, 5.307, 9.592], [4.02, 1.155, 5.222], [3.448, 2.043, 15.47], [8.766, 3.864, 16.116], [5.472, 8.85, 11.431], [8.201, 5.135, 7.058], [9.337, 1.757, 5.628], [6.716, 5.608, 6.489], [9.938, 2.283, 12.06], [8.079, 3.522, 7.085], [2.84, 0.066, 7.26], [6.01, 0.874, 8.251], [5.631, 4.076, 10.049], [5.057, 2.26, 5.909], [9.622, 5.495, 6.287], [9.18, 1.978, 10.668], [6.169, 2.688, 10.702], [3.342, 8.028, 7.535], [1.396, 0.926, 5.181], [5.08, 5.308, 6.476], [0.931, 9.443, 12.816], [5.991, 5.784, 13.659], [7.493, 1.018, 7.572], [3.062, 7.565, 11.514], [3.723, 2.466, 17.052], [1.676, 6.366, 6.075], [3.168, 5.054, 10.224], [6.634, 8.596, 12.521], [9.882, 2.848, 9.482], [4.261, 6.503, 5.678], [3.672, 9.291, 9.632], [8.726, 9.541, 15.946], [0.707, 5.04, 6.425], [9.099, 9.388, 10.792], [0.707, 1.94, 7.453], [2.974, 3.207, 12.09], [5.08, 1.998, 7.522], [5.465, 2.436, 12.149], [8.972, 4.337, 21.97], [5.484, 9.914, 19.869], [9.157, 7.094, 19.292], [3.72, 1.75, 23.076], [7.22, 1.751, 23.078], [4.097, 4.907, 17.682], [5.47, 5.699, 23.451], [2.166, 8.741, 18.016], [1.922, 9.9, 19.837], [5.48, 7.129, 19.676], [1.728, 7.155, 19.174], [8.802, 8.624, 17.835], [0.216, 8.474, 21.694], [8.973, 2.895, 23.5], [3.72, 8.473, 21.691], [0.352, 9.686, 17.695], [7.287, 2.085, 17.796], [3.724, 5.751, 21.492], [7.153, 7.455, 17.825], [0.054, 10.448, 13.777], [7.215, 8.472, 21.693], [8.965, 9.586, 21.978], [7.218, 5.753, 21.492], [8.966, 0.451, 23.45], [2.032, 4.643, 19.779], [0.25, 5.846, 19.448], [5.468, 9.589, 21.98], [7.225, 3.223, 21.684], [1.969, 2.892, 23.494], [0.176, 0.666, 19.25], [5.046, 6.403, 14.794], [5.557, 3.454, 17.925], [8.986, 4.587, 19.89], [0.221, 5.754, 21.491], [5.473, 4.339, 21.969], [5.469, 0.454, 23.457], [0.217, 6.996, 23.08], [10.204, 4.284, 13.941], [3.719, 6.997, 23.08], [3.709, 10.023, 17.966], [8.964, 8.141, 23.505], [5.402, 4.576, 19.843], [8.867, 3.319, 18.224], [3.795, 7.404, 17.879], [7.252, 6.1, 19.394], [0.219, 1.75, 23.074], [1.968, 5.697, 23.447], [3.723, 3.221, 21.682], [1.969, 0.45, 23.447], [0.216, 0.502, 21.491], [5.358, 8.989, 16.187], [7.187, 0.787, 19.386], [7.215, 6.997, 23.082], [1.847, 4.824, 16.121], [1.692, 3.168, 17.476], [1.968, 9.584, 21.975], [5.481, 8.644, 18.134], [3.792, 5.93, 19.398], [5.325, 1.924, 19.314], [10.48, 2.035, 17.592], [1.994, 1.889, 19.119], [0.074, 4.576, 17.858], [3.726, 0.502, 21.493], [1.968, 8.14, 23.503], [3.676, 0.8, 19.457], [7.952, 2.05, 14.555], [7.216, 0.503, 21.494], [0.221, 3.222, 21.68], [5.466, 8.144, 23.509], [1.972, 4.336, 21.969], [8.969, 5.699, 23.449], [5.471, 2.897, 23.495], [9.338, 4.469, 12.106], [6.075, 3.404, 15.943], [8.985, 9.835, 19.652], [1.788, 2.08, 15.576], [0.176, 8.875, 15.383], [10.316, 5.356, 15.774], [2.459, 9.816, 13.037], [3.952, 3.175, 14.406], [9.965, 7.272, 16.59], [7.11, 9.999, 17.861], [3.998, 9.257, 14.483], [7.226, 4.664, 18.049], [3.446, 6.211, 16.102], [0.62, 7.914, 13.403], [2.308, 8.312, 15.932], [10.22, 2.069, 14.287], [6.158, 9.464, 13.787], [6.852, 0.048, 15.612], [1.116, 6.914, 11.194], [7.264, 4.731, 14.026]]}, "notes_on_the_results": {"known_limit": "Where our DFT code holds a lanthanide's 4f shell in the core, it uses pslibrary's PAW files with an added f projector. That projector was set by agreement with VASP, so a repeat in VASP isn't wholly independent. "}, "run_times": ["melt and quench of 2 cells with the learned potential PET-MAD, 64 runs (164 atoms): 2,667 to 5,602 s each on 4 vCPUs (AMD EPYC, Intel Xeon).", "r²SCAN relaxation in our DFT code, 127 runs (164 atoms): 112 to 2,844 s each on 16 vCPUs (AMD EPYC, Intel Xeon).", "HSE06 single point in our DFT code, 4 runs (164 atoms): 563 to 2,771 s each on 16 vCPUs (AMD EPYC, Intel Xeon)."]}